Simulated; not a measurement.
{"formula": "LiSrAlF6", "space_group": "P-31c", "property": "band gap under pressure", "method": {"name": "r²SCAN, from cells of slightly less and more volume with the shape and atoms relaxed, at 0 K", "program": "dft", "known_error": "In our tests of r²SCAN on nine mostly stiff crystals without moments, the gap's dE/d ln V was on average 1.0 eV from the measured one and its dE/dP 7 meV per GPa, though a soft crystal's error per GPa can be many times that."}, "notes": ["The remaining notes are on the crystal's structure and ground state.", "The gap of a halide in r²SCAN is typically 25 to 35% too narrow, by our tests."], "values": {"gap_slope_with_pressure_meV_per_GPa": 89.3, "gap_slope_with_log_volume_eV": -5.9, "least_direct_gap_slope_with_log_volume_eV": -5.91, "hydrostatic_bulk_modulus_GPa": 66.1}, "structure": {"cell": {"a": 5.06, "c": 10.293}, "sites": [["Li", "2c", "1/3", "2/3", 0.25], ["Sr", "2b", 0, 0, 0], ["Al", "2d", "2/3", "1/3", 0.25], ["F", "12i", 0.029, 0.3862, 0.6491]], "relaxed_in": "r²SCAN", "starting_structure": "a calculated one from the Materials Project"}, "ground_state": {"method": "r²SCAN", "program": "dft", "energy_above_hull_meV_per_atom": 0, "band_gap_eV": 8.35, "magnetic_order": "none"}, "notes_on_the_results": {"notes": ["With 2% less and more volume (steps of 0.02 in ln V), and the shape and atoms relaxed, the pressure changes by +1.38 and −1.26 GPa, which is a bulk modulus of 66.1 GPa. Each 1% of volume changes a by 0.35% and c by 0.29%.", "The r²SCAN gap changes by +118 meV when squeezed and by −118 meV when stretched, so dE/d ln V is −5.90 eV and dE/dP is 89.3 meV per GPa.", "The least direct gap changes by +118 meV when squeezed and by −118 meV when stretched, so its dE/d ln V is −5.91 eV and its dE/dP is 89.5 meV per GPa.", "The remaining notes are on the crystal's structure and ground state.", "The crystal's relaxation began in space group P2_1/c with 36 atoms in the primitive cell, and ended within 0.03 Å of the higher symmetry of space group P-31c."]}, "run_times": {"this_property": ["r²SCAN relaxation in a fixed cell, 5 runs (18 atoms, 256 k-points): from 8 s (1 step) to 21 s (4 steps) on 16 vCPUs (AMD EPYC), summing to 62 s.", "r²SCAN single point with band energies, 3 runs (18 atoms, 48 k-points, bands at 30 k-points): 9 to 11 s each on 4 vCPUs (AMD EPYC), summing to 30 s.", "Together these used 19 vCPU-minutes."]}}